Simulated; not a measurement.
{"formula": "Zr2Mn4Al3C3", "space_group": "C2/c", "property": "magnetic ground state among collinear orders", "method": {"name": "r²SCAN", "program": "dft", "known_error": "On metals of V to Ni other than oxides and halides in our tests, it told rightly whether a magnet has a net moment or is an antiferromagnet in 82 of 96, made strong magnets' net moments 14% too large on average, and gave moments to 13 of 22 that have no magnetic order. Its competing phases and elements may have used any of our builds. Put on one zero, their energies agreed within 0.13 meV per atom in nine of ten, but about one magnetic run in fifty ended in another state."}, "notes": ["The moments are spins alone, and a site's is that within a sphere whose radius is about 0.4 of its atom's shortest bond.", "A label such as Mn1 counts that element's sites, in the structure's order.", "Plain r²SCAN's moments in the antiferromagnetic metals that we tested were about right where the measured ones are large, but 1 to 2 μB too high where those are about 2 μB or less. Plain r²SCAN also gives moments, small or large, to many metals that have no magnetic order."], "caution": "Some of these results are doubtful; see the notes after them.", "values": {"magnetic_order": "antiferromagnetic", "kind_of_order_is_decided_in_this_method": true, "net_moment_μB_per_formula_unit": 0.0, "site_moments_μB": {"Mn1": [2.27, -2.27], "Mn2": [2.19, -2.19], "C2": [0.09, -0.09]}, "list_of_orders": [{"order": "the ground state's order (spins opposed in all of the Mn1–Mn2 pairs at 2.66 Å, all of the Mn1–Mn1 pairs at 2.68 Å and all of the Mn1–Mn2 pairs at 4.43 Å)", "energy_meV_per_magnetic_atom": -12.5}, {"order": "spins opposed in all of the Mn1–Mn2 pairs at 2.66 Å, none of the Mn1–Mn1 pairs at 2.68 Å and all of the Mn1–Mn2 pairs at 4.43 Å", "energy_meV_per_magnetic_atom": -8.4}, {"order": "spins opposed in none of the Mn1–Mn2 pairs at 2.66 Å, none of the Mn1–Mn1 pairs at 2.68 Å and all of the Mn1–Mn2 pairs at 4.43 Å", "energy_meV_per_magnetic_atom": -6.0}, {"order": "parallel spins", "energy_meV_per_magnetic_atom": 0}]}, "structure": {"cell": {"a": 9.081, "b": 5.246, "c": 13.139, "beta": 103.26}, "sites": [["Zr", "8f", 0.0443, 0.0851, 0.8872], ["Mn", "8f", 0.1079, 0.4097, 0.0763], ["Mn", "8f", 0.2251, 0.4151, 0.423], ["Al", "4e", 0, 0.4234, 0.25], ["Al", "8f", 0.2462, 0.1593, 0.2497], ["C", "4c", 0.25, 0.25, 0], ["C", "8f", 0.0876, 0.2566, 0.5009]], "relaxed_in": "r²SCAN", "starting_structure": "a calculated one from the Open Quantum Materials Database"}, "ground_state": {"method": "r²SCAN", "program": "dft", "energy_above_hull_meV_per_atom": 59}, "notes_on_the_results": {"notes": ["By their coarse meshes of k-points, the list's energies can be several meV off.", "Spins are parallel out to 2.62 Å, and opposed in all of the Mn1–Mn1 pairs at 2.64 Å and in all of the Mn1–Mn2 pairs at 2.65 Å. The spins form alternating (100) layers, 1.3 to 1.9 Å apart.", "This is the lowest state found from 61 collinear starts. The list's distances and energies, per Mn, are from rougher runs with fewer k-points, on the structure relaxed from parallel spins. With the two compared states relaxed and with the full k-points, this state lies 22 meV per Mn below parallel spins. The list leaves out further states, from −4.1 up.", "By our own fit to the orders' energies, the couplings compete. So a non-collinear order, which this search leaves out, may be lower."]}}